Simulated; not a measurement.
{"formula": "LaYZn2Ga2", "space_group": "P-3m1", "property": "electric field gradients and quadrupole couplings", "method": {"name": "r²SCAN", "program": "dft", "known_error": "In our tests on 74 crystals, 83 quadrupole couplings of various elements lay typically 10% from the measured ones, and within 25% four times in five, though small ones can be far off."}, "notes": ["The gradients are for atoms at rest. Vzz is the tensor's principal value of largest size. A coupling is the size of eQVzz/h, for the isotope's tabulated quadrupole moment Q (Stone, IAEA, INDC(NDS)-0833, 2021)."], "caution": "Some of these results are doubtful; see the notes after them.", "structure": {"cell": {"a": 4.41, "c": 7.716}, "sites": [["La", "1a", 0, 0, 0], ["Y", "1b", 0, 0, 0.5], ["Zn", "2d", "1/3", "2/3", 0.2835], ["Ga", "2d", "1/3", "2/3", 0.7287]], "relaxed_in": "r²SCAN", "starting_structure": "a calculated one from the Alexandria database"}, "values": {"sites": {"La": {"Vzz_1e21_V_per_m2": -4.31, "asymmetry": 0.0, "isotope": "139La", "quadrupole_coupling_size_MHz": 21.5, "highest_NQR_line_MHz": 4.6}, "Y": {"Vzz_1e21_V_per_m2": -0.75, "asymmetry": 0.0}, "Zn": {"Vzz_1e21_V_per_m2": 7.06, "asymmetry": 0.0, "isotope": "67Zn", "quadrupole_coupling_size_MHz": 20.8, "highest_NQR_line_MHz": 6.25}, "Ga": {"Vzz_1e21_V_per_m2": 3.91, "asymmetry": 0.0, "Vzz_axis": "along c", "isotope": "69Ga", "quadrupole_coupling_size_MHz": 16.2, "highest_NQR_line_MHz": 8.08}}}, "ground_state": {"method": "r²SCAN", "program": "dft", "energy_above_hull_meV_per_atom": 7, "magnetic_order": "none"}, "notes_on_the_results": {"notes": ["By Löwdin's projections, Ga's p orbital along the axis of Vzz holds 0.96 electrons, and the two across it 1.02 each on average. These counts move charge from anions to cations, so they compare only between sites with like neighbours, and to about 0.03 electron. In our tests an imbalance of under 0.2 electron followed the gradient poorly.", "At La, Y and Zn, a coarser mesh of k-points may change the gradient by up to a quarter, or by 0.04 × 10²¹ V/m² where it is small."]}, "run_times": {"this_property": ["r²SCAN single point with electric field gradients (6 atoms, 3,600 k-points): 16 s on 16 vCPUs (AMD EPYC).", "r²SCAN single point with electric field gradients (6 atoms, 1,944 k-points): 28 s on 4 vCPUs (AMD EPYC).", "r²SCAN single point (6 atoms, 847 k-points): 16 s on 4 vCPUs (AMD EPYC).", "Together these used 7.2 vCPU-minutes."]}}